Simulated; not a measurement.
{"formula": "PrCo2B2", "space_group": "I4/mmm", "property": "phonon-limited electrical resistivity", "method": {"name": "Harmonic phonons and their coupling to the electrons by linear response in r²SCAN, without spin–orbit coupling, and then the Boltzmann equation, whose result our own script scales to the converged plasma energy", "program": "our DFT code", "known_error": "In our tests it gave 0.35 to 1.6 times the measured resistivities of 37 compounds, and typically 0.85 times, but no crystal in those tests has 4f moments."}, "notes": ["The mesh of phonons stands for a supercell 14 Å wide. The electrons' smearing of 0.4 eV, with which the phonons were calculated, can hide a weak charge-density wave. For the sums over the Fermi surface, the phonons and their coupling were interpolated onto a much denser mesh.", "The resistivity that is given without an axis is the inverse of the conductivity's mean over directions, the mean free path is a mean too, and the plasma energy a root mean square.", "The 4f moments of Pr, which would scatter the carriers too, are left out.", "In our tests on 20 superconductors, λ in r²SCAN was typically 1.5 times the value inferred from experiment.", "The remaining notes are on the crystal's structure and ground state.", "Pr is calculated as trivalent, with its 4f electrons held in the core, so their moment and levels are left out. Its PAW file is pslibrary's, regenerated with an added f projector that was set by agreement with VASP."], "caution": "Some of these results are doubtful; see the notes after them.", "values": {"resistivity_300K_microohm_cm": 18, "resistivity_by_axis_300K_microohm_cm": {"a": 21, "c": 15}, "resistivity_rise_300K_percent_per_K": 0.42, "resistivity_77K_microohm_cm": 2.2, "resistivity_of_8nm_wire_along_best_of_three_axes_300K_microohm_cm": 28, "current_weighted_mean_free_path_300K_nm": 8.3, "drude_lifetime_300K_fs": 16, "electronic_thermal_conductivity_by_wiedemann_franz_300K_W_per_m_K": 40, "plasma_energy_eV": 4.1, "plasma_energy_by_axis_eV": {"a": 3.8, "c": 4.5}, "root_mean_square_fermi_speed_1e6_m_per_s": 0.47, "states_of_both_spins_at_fermi_level_per_eV_per_atom": 0.38, "electron_phonon_coupling_lambda": 0.31, "transport_electron_phonon_coupling": 0.31, "phonon_energy_below_which_half_of_the_transport_coupling_lies_meV": 21, "phonon_energy_below_which_half_of_the_resistivity_at_77K_lies_meV": 14}, "structure": {"cell": {"a": 3.57, "c": 10.1}, "sites": [["Pr", "2a", 0, 0, 0], ["Co", "4d", 0, 0.5, 0.25], ["B", "4e", 0, 0, 0.3331]], "relaxed_in": "r²SCAN", "starting_structure": "a calculated one from the Materials Project"}, "ground_state": {"method": "r²SCAN", "program": "our DFT code", "energy_above_hull_meV_per_atom": 0, "magnetic_order_without_4f_moments": "none"}, "notes_on_the_results": {"notes": ["In μΩ cm, the resistivity is 1207 times the transport coupling, λ_tr, over the square of the plasma energy in eV, times 0.86 for how fully 300 K excites the phonons, and times 0.96 for the rest: the current favours the states that scatter least, and the bands change within kT of the Fermi level. The rise with temperature and the value at 77 K are by Ziman's formula, which at 77 K lay 10 to 80% above the full Boltzmann equation in our tests.", "The wire is a square one along c, the best of three directions at right angles, whose walls scatter every electron diffusely. Wires in other directions may differ: in our two tests on cubic metals, they gave up to 7% more in NiAl, and about twice as much in ReO₃.", "The mean free path isn't scaled to the converged plasma energy, and its convergence with the mesh for the Fermi surface wasn't checked. With an eighth of the points on the mesh for the Fermi surface, the resistivity comes out 1% lower, and the wire's differs by 1%. The full mesh's density of states is within 3% of the converged one. The phonons' own mesh wasn't refined. At q = (0.5, 0, 0.5) in the reciprocal axes of the cell that is given, where a distortion would double the primitive cell, the phonons are merely interpolated, so an instability there could be missed.", "The remaining notes are on the crystal's structure and ground state.", "Learned potentials relaxed some other structures of this formula and put them higher, and DFT didn't calculate them, so one may still be lower."]}, "run_times": {"this_property": ["Our DFT code, r²SCAN single point, 2 runs (5 atoms): 4 s (147 k-points) and 9 s (1,600 k-points) on 4 vCPUs (AMD EPYC).", "Our DFT code, r²SCAN relaxation (5 atoms, 576 k-points, 2 steps): 7 s on 4 vCPUs (AMD EPYC).", "Our DFT code, r²SCAN DFPT electron–phonon coupling with its ground state, Boltzmann resistivity and Eliashberg equations (5 atoms, 256 k-points, 32-point q-mesh, 6,912-point fine k- and q-mesh): 22 min on 16 vCPUs (AMD EPYC).", "Together these used 5.8 vCPU-hours."]}}